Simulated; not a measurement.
{"formula": "NbMnAl2", "space_group": "P4/mmm", "property": "relaxed structure and formation energy", "method": {"name": "r²SCAN", "program": "dft", "known_error": "On magnetic metals in our tests, it missed measured formation enthalpies by 0.08 eV per atom and volumes by 2% on average. Its competing phases and elements may have used any of our builds. Put on one zero, their energies agreed within 0.13 meV per atom in nine of ten, but about one magnetic run in fifty ended in another state."}, "notes": ["A learned potential took the relaxation's first steps, and DFT finished it. No distortion of lower symmetry was looked for, except any that an order of spins or orbitals brings, so the crystal may be unstable against one.", "The hull is built from a list of measured and predicted phases of these elements, in the same method. Most of those were relaxed by a learned potential and then loosely by DFT, which in a few left the potential's cell as it was.", "In our tests the cohesive energies of 22 transition metals missed by 0.4 eV per atom on average, and a compound carries its elements' errors in proportion.", "The states at the Fermi level are averaged over about 0.1 eV.", "The formation energy is relative to bcc Nb, antiferromagnetic δ-Mn (lower in r²SCAN than its usual form) and fcc Al.", "Our list of phases has no other structure of this formula, so none was compared.", "r²SCAN can give a metal moments that are too large, or that the real one lacks, and can choose the wrong order."], "structure": {"cell": {"a": 2.782, "c": 7.911}, "sites": [["Nb", "1a", 0, 0, 0], ["Mn", "1b", 0, 0, 0.5], ["Al", "2h", 0.5, 0.5, 0.2695]], "relaxed_in": "r²SCAN", "before_relaxation": {"source": "a calculated one from the Alexandria database", "space_group": "P4/mmm", "cell": {"a": 2.825, "c": 7.557}, "sites": [["Nb", "1a", 0, 0, 0], ["Mn", "1b", 0, 0, 0.5], ["Al", "2h", 0.5, 0.5, 0.277]]}}, "values": {"formation_energy_eV_per_atom": -0.331, "energy_above_hull_meV_per_atom": 32, "cohesive_energy_eV_per_atom": 4.54, "band_gap_eV": 0.0, "states_at_fermi_level_per_eV_per_atom": 0.44, "unenhanced_sommerfeld_coefficient_mJ_per_K2_per_mol_of_atoms": 1.04, "density_g_per_cm3": 5.47, "volume_Å3_per_atom": 15.31, "magnetic_order": "ferromagnetic", "kind_of_order_is_decided_in_this_method": true, "net_moment_μB_per_formula_unit": 3.12, "dimensions_of_bonding": 3, "is_polar": false, "nearest_neighbours_Å": {"Mn–Al": 2.68, "Nb–Nb": 2.78}, "neighbours": {"Nb": "4 Nb at 2.78 Å and 8 Al at 2.90 Å [cuboctahedron]", "Mn": "8 Al at 2.68 Å and 4 Mn at 2.78 Å [cuboctahedron]", "Al": "4 Mn at 2.68 Å, 4 Al at 2.78 Å and 4 Nb at 2.90 Å [cuboctahedron]"}, "shortest_distances_of_other_pairs_Å": {"Nb–Mn": 3.96}, "lowest_mixture_of_other_formulas": [{"formula": "MnAl", "space_group": "P4/mmm", "share_of_atoms": 0.5, "formation_energy_eV_per_atom": -0.324, "structure_is_from": "the Materials Project"}, {"formula": "Nb2Al", "space_group": "P4_2/mnm", "share_of_atoms": 0.3, "formation_energy_eV_per_atom": -0.349, "structure_is_from": "the Materials Project"}, {"formula": "NbAl3", "space_group": "I4/mmm", "share_of_atoms": 0.2, "formation_energy_eV_per_atom": -0.481, "structure_is_from": "the Materials Project"}], "energy_above_that_mixture_meV_per_atom": 32}, "run_times": {"relaxation_and_ground_state": ["The learned potential PET-OMat, first guess at the structure, which DFT may not use (4 atoms): 10 s on 4 vCPUs (AMD EPYC).", "r²SCAN single point, 13 runs (spin-polarised): from 4 s (4 atoms, 588 k-points, light settings) to 21 s (8 atoms, 294 k-points, light settings) on 4 vCPUs, summing to 2.1 min.", "r²SCAN single point, 4 runs (spin-polarised): from 7 s (16 atoms, 150 k-points, light settings) to 9 s (8 atoms, 1,734 k-points) on 16 vCPUs (AMD EPYC), summing to 32 s.", "r²SCAN relaxation (4 atoms, 600 k-points, spin-polarised, 7 steps): 14 s on 4 vCPUs (AMD EPYC).", "r²SCAN relaxation, 2 runs (spin-polarised): 12 s (8 atoms, 1,734 k-points, 4 steps) and 15 s (4 atoms, 3,468 k-points, 6 steps) on 16 vCPUs (AMD EPYC).", "r²SCAN relaxation (8 atoms, 400 k-points, spin-polarised, 8 steps): 19 s on 16 vCPUs (AMD EPYC).", "r²SCAN single point (8 atoms, 800 k-points, spin-polarised): 26 s on 4 vCPUs (Intel Xeon).", "r²SCAN single point with band energies (4 atoms, 3,468 k-points, bands at 328 k-points, spin-polarised): 9 s on 16 vCPUs (AMD EPYC).", "Together these used 35 vCPU-minutes."]}}